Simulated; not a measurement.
{"formula": "RbF·H2O", "space_group": "Pnma", "property": "lattice thermal conductivity", "of": {"temperature_K": 300}, "method": {"name": "the phonons' Boltzmann equation with three-phonon, four-phonon and isotope scattering, and wave-like tunnelling between branches, on forces from r²SCAN", "program": "The DFT code, phono3py 4.13 and FourPhonon 1.3, with our own scripts for the force constants", "known_error": "In our tests near 300 K, some in PBEsol, crystals that were too anharmonic for this method or had imaginary modes came out at 0.3 to 4 times the measured value."}, "notes": ["The crystal is taken as perfectly ordered, and any mixing of its elements on one kind of site, as in a solid solution, would usually lower the conductivity, and greatly if their masses differ widely.", "Wavevectors q are in the reciprocal axes of the conventional cell.", "The remaining notes are on the crystal's structure and ground state.", "The gap in r²SCAN is typically 20 to 30% too narrow, by our tests."], "caution": "Some of these results are doubtful; see the notes after them.", "structure": {"cell": {"a": 7.994, "b": 4.172, "c": 8.284}, "sites": [["Rb", "4c", 0.2406, 0.25, 0.0472], ["O", "4c", 0.4942, 0.25, 0.7977], ["H", "8d", 0.0325, 0.0621, 0.7647], ["F", "4c", 0.398, 0.25, 0.3595]], "relaxed_in": "r²SCAN", "starting_structure": "a calculated one from the Materials Project"}, "values": {"conductivity_W_per_m_K": null}, "ground_state": {"method": "r²SCAN", "program": "dft", "energy_above_hull_meV_per_atom": 0, "magnetic_order": "none"}, "notes_on_the_results": {"notes": ["The conductivity isn't settled, since the calculation gives its phonons a mean width of 51.1% of their frequencies, counting none as over 100%, which is too wide for the method, whose limit is 8%. That width may be the method's error, since the crystal has stiff bonds, with phonons up to 3354 cm⁻¹, and where such bonds swing, as in a molecular ion, this method can overstate four-phonon scattering. Without four-phonon scattering, whose calculated rates are unsure once they are so high, the mean width would be 6.5%. The fitted force constants give no imaginary phonon.", "The solution itself came to 1.58 W/(m K), as a mean over directions. That and the figures below may be far off, and count as no values. In our tests, crystals that were too anharmonic mostly came out at 0.4 to 0.9 times their measured conductivities, but CuI at 4 times. The force constants were fitted to the forces in 70 randomly displaced supercells, with Born charges found by perturbation theory with r²SCAN.", "By direction, the solution came to 0.65 W/(m K) along a, 2.80 along b and 1.30 along c.", "The heat capacity is 1.88 MJ/(m³ K). In displacements as large as classical thermal motion's, the cubic forces are 26% of the harmonic ones. The strongest bonds set that figure, which says little of a loosely held atom. Over all the modes, most of which carry little heat, the phonons' widths are on average 51.1% of their frequencies, and would be 6.5% without four-phonon scattering. Four-phonon collisions make 58% of the scattering of those that carry the heat.", "Half of the heat is carried by phonons below 32 cm⁻¹, and nine tenths below 184, in a spectrum that reaches 3354 and whose widest gap runs from 1719 to 3212. Half is carried by free paths of over 1.4 nm, in modes that hold 0.95% of the heat capacity. Half is carried by phonons that are faster than 1.6 km/s, and half by those that live longer than 0.78 ps. These medians follow whichever modes still carry the heat, so more scattering can raise them. Those figures are of the mean over directions. In the worst one, half of the heat is carried by modes that hold 0.18% of the heat capacity, and the carriers' velocities have a median component that way of 1.4 km/s, and their lifetimes a median of 1.9 ps. In the best, those are 1.9%, 1.2 km/s and 0.29 ps.", "By frequency, in steps of 50 cm⁻¹ from zero, the shares of the heat are 65, 6, 7, 12, 0, 2 and 6%, with 1% above 350. By branch, counted from the lowest at each wavevector, the first 6 carry 24, 22, 17, 3, 1 and 1%, and the other 54 together 32%.", "These are the 8 modes with the largest shares of the heat on this mesh of 385 wavevectors, each with its number of equivalent wavevectors, its frequency, speed and lifetime, and their joint share: branch 3 at q = (1/7, 0, 0), ×2, 18 cm⁻¹, 3.0 km/s, 5.7 ps, 5.0%; branch 1 at q = (1/7, 0, 0), ×2, 8 cm⁻¹, 1.4 km/s, 19 ps, 3.3%; branch 3 at q = (0, 0, 1/5), ×2, 27 cm⁻¹, 3.2 km/s, 2.2 ps, 3.2%; branch 2 at q = (1/7, 1/11, 1/5), ×8, 25 cm⁻¹, 2.0 km/s, 2.0 ps, 3.0%; branch 1 at q = (1/7, 0, 1/5), ×4, 15 cm⁻¹, 1.6 km/s, 4.7 ps, 2.8%; branch 2 at q = (0, 1/11, 0), ×2, 12 cm⁻¹, 1.7 km/s, 6.7 ps, 2.5%; branch 3 at q = (1/7, 0, 1/5), ×4, 35 cm⁻¹, 3.0 km/s, 1.2 ps, 2.5%; branch 1 at q = (0, 0, 1/5), ×2, 13 cm⁻¹, 1.6 km/s, 6.3 ps, 2.2%. The modes nearest Γ also stand for the longer waves that the mesh misses, so their shares, and those of the lowest frequencies, depend on the mesh. The four-phonon rates are sampled at random, so the lifetime and share of a mode that is scattered mostly that way can be far off.", "It would be 24% higher without four-phonon scattering, the same with one isotope of each element, and the same by relaxation times, which treat every collision as resisting the flow. Tunnelling between modes gives 93% of it, or 1.5 W/(m K), which is left out of the shares of the heat above. In grains of 100 nm, whose walls scatter every phonon, it is 1.58 W/(m K), or 100% as much. That includes 1.5 W/(m K) of tunnelling, which was calculated again with the walls' scattering added to the modes' widths. Of the heat in those grains, tunnelling aside, half is carried below 33 cm⁻¹ and nine tenths below 186, and the lowest three branches carry 61%. With tunnelling, the conductivity within such a grain is 0.64 W/(m K) along a, 2.80 along b and 1.29 along c. Tunnelling isn't calculated again for the mean values without four-phonon scattering and with one isotope of each element, but is held at 1.5 W/(m K).", "By the fitted force constants, the lowest optical mode at Γ is 41 cm⁻¹, moving the atoms mostly along b, with 87% of its kinetic energy on Rb; and the lowest mode of the waves that double the cell, at q = (1/2, 0, 0), is 27 cm⁻¹, moving the atoms mostly along b, with 76% of its kinetic energy on Rb and 12% on F. Under 40 cm⁻¹ the fit can be off by tens of cm⁻¹, and can hide a weak instability. A mode can be low because its atoms are heavy, so these shares needn't show which atom is held most loosely.", "At 300 K its phonons are strongly damped. Heat then also shifts their frequencies, which is left out, and can change the value by a third or more. The widths and the four-phonon share may be too high, and the conductivity too low, since the crystal has stiff bonds, with phonons up to 3354 cm⁻¹, and where such bonds swing, as in a molecular ion, this method can overstate four-phonon scattering. Hydrogen's zero-point motion is large, and its effect on the force constants is left out. In our test, r²SCAN gave LiH 1.5 times its measured conductivity, and NaH 3 times a pressed pellet's.", "A separate calculation of its harmonic spectrum, by frozen waves, found no imaginary mode at its own wavevectors."]}, "run_times": {"this_property": ["Drawing of randomly displaced supercells: 2 s on 4 vCPUs (AMD EPYC).", "r²SCAN single point, 70 runs: from 5 s (60 atoms, 2×2×2 k-mesh) to 16 s (100 atoms, 2×2×2 k-mesh) on 16 vCPUs, summing to 10 min.", "r²SCAN single point, 4 runs (80 atoms, 2 k-points): 11 to 16 s each on 4 vCPUs (AMD EPYC), summing to 51 s.", "r²SCAN DFPT permittivity and Born charges with their ground state (20 atoms, 32 k-points, further k-points of its own for the field's response): 15 s on 16 vCPUs (AMD EPYC).", "phono3py and FourPhonon, phonon Boltzmann transport with three-phonon scattering and randomly sampled four-phonon processes, after a fit of force constants to given forces (20 atoms, 385 three-phonon q-points): 3.6 min on 16 vCPUs (Intel Xeon).", "Together these used 3.8 vCPU-hours."]}}